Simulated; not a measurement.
{"formula": "Ti15VO24", "space_group": "P1", "property": "a calculation that gave no result", "of": {"calculation": "the electrons' response", "settings": {"functional": "hse06"}}, "method": {"name": "the electrons' response in HSE06, for the crystal as relaxed in r²SCAN+U (U = 1.4 eV on Ti and 1 eV on V)", "program": "dft"}, "notes": ["The remaining notes are on the crystal's structure and ground state.", "In our tests on oxides, the gap in r²SCAN with a U missed measured ones by 0.5 eV on average, and was about as often too wide as too narrow.", "r²SCAN+U can choose the wrong magnetic order, or give one to a crystal that really has none."], "caution": "The crystal's structure or ground state is in some doubt; see the notes after the results.", "structure": {"cell": {"a": 5.546, "b": 9.172, "c": 9.155, "alpha": 68.47, "beta": 85.46, "gamma": 84.95}, "sites": [["Ti", "1a", 0, 0, 0], ["Ti", "1a", -0.0115, 0.2507, 0.2552], ["Ti", "1a", 0.3886, 0.3569, 0.353], ["Ti", "1a", 0.41, 0.857, 0.8533], ["Ti", "1a", 0.3963, 0.1052, 0.1027], ["Ti", "1a", 0.4117, 0.6023, 0.6018], ["Ti", "1a", 0.505, 0.7507, 0.2539], ["Ti", "1a", 0.5043, 0.2507, 0.748], ["Ti", "1a", 0.5021, 0.4987, 0.0011], ["Ti", "1a", 0.4941, 1.004, 0.5054], ["Ti", "1a", 0.9056, 0.6048, 0.1023], ["Ti", "1a", 0.9033, 0.1062, 0.602], ["Ti", "1a", 0.9101, 0.3565, 0.8516], ["Ti", "1a", 0.9032, 0.851, 0.3528], ["Ti", "1a", 1.0051, 0.7539, 0.7536], ["V", "1a", 0.007, 0.5047, 0.5084], ["O", "1a", 0.055, 0.8007, 0.9529], ["O", "1a", 0.0375, 0.2126, 0.0446], ["O", "1a", 0.0411, 0.296, 0.4612], ["O", "1a", 0.0622, 0.7049, 0.563], ["O", "1a", 0.1918, 0.4573, 0.1473], ["O", "1a", 0.2035, 0.9102, 0.1971], ["O", "1a", 0.2091, 0.9555, 0.6471], ["O", "1a", 0.1952, 0.3958, 0.7184], ["O", "1a", 0.3694, 0.649, 0.8092], ["O", "1a", 0.3396, 0.1584, 0.3018], ["O", "1a", 0.3599, 0.0484, 0.8974], ["O", "1a", 0.3614, 0.5541, 0.3956], ["O", "1a", 0.5629, 0.6983, 0.0519], ["O", "1a", 0.5477, 0.8035, 0.4569], ["O", "1a", 0.5455, 0.2074, 0.5563], ["O", "1a", 0.547, 0.2937, 0.9554], ["O", "1a", 0.6958, 0.4548, 0.6609], ["O", "1a", 0.7001, 0.3953, 0.2036], ["O", "1a", 0.7115, 0.9071, 0.7059], ["O", "1a", 0.695, 0.9507, 0.1507], ["O", "1a", 0.8629, 0.542, 0.8997], ["O", "1a", 0.8606, 0.6588, 0.3003], ["O", "1a", 0.8429, 0.0465, 0.4005], ["O", "1a", 0.8637, 0.1522, 0.8073]], "relaxed_in": "r²SCAN+U (U = 1.4 eV on Ti and 1 eV on V)", "starting_structure": "a calculated one from the Materials Project"}, "ground_state": {"method": "r²SCAN+U", "program": "dft", "energy_above_hull_meV_per_atom": 9, "magnetic_order": "antiferromagnetic", "kind_of_order_is_decided_in_this_method": false}, "notes_on_the_results": {"notes": ["It was stopped before it finished.", "The remaining notes are on the crystal's structure and ground state.", "The magnetic order is undecided, since the lowest states are too close to rank with confidence.", "The gap depends on the order: in r²SCAN+U and on the same k-points, another state, with a net moment of 1.0 μB per formula unit, has a gap that is 0.08 eV narrower."]}, "run_times": {"this_calculation": ["HSE06 single point, unfinished (80 atoms, 12 k-points, spin-polarised): 7.5 h on 16 vCPUs (Intel Xeon)."]}}